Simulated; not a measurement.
{"formula": "Ba2Zn2SnSi", "space_group": "P-6m2", "property": "electric field gradients and quadrupole couplings", "method": {"name": "r²SCAN", "program": "dft", "known_error": "In our tests on 74 crystals, 83 quadrupole couplings of various elements lay typically 10% from the measured ones, and within 25% four times in five, though small ones can be far off."}, "notes": ["The gradients are for atoms at rest. Vzz is the tensor's principal value of largest size. A coupling is the size of eQVzz/h, for the isotope's tabulated quadrupole moment Q (Stone, IAEA, INDC(NDS)-0833, 2021). A site's number counts its element's sites in the structure's order.", "Spin–orbit coupling is left out, which can move the gradients at and beside Sn. In our tests it moved some heavy elements' by next to nothing, and Bi's in Bi₂Se₃ by over half."], "caution": "Some of these results are doubtful; see the notes after them.", "values": {"sites": {"Ba": {"Vzz_1e21_V_per_m2": -3.97, "asymmetry": 0.0, "isotope": "137Ba", "quadrupole_coupling_size_MHz": 22.7, "highest_NQR_line_MHz": 11.3}, "Zn1": {"Vzz_1e21_V_per_m2": 10.0, "asymmetry": 0.0, "Vzz_axis": "along c", "isotope": "67Zn", "quadrupole_coupling_size_MHz": 29.6, "highest_NQR_line_MHz": 8.88}, "Zn2": {"Vzz_1e21_V_per_m2": 9.85, "asymmetry": 0.0, "Vzz_axis": "along c", "isotope": "67Zn", "quadrupole_coupling_size_MHz": 29.1, "highest_NQR_line_MHz": 8.72}, "Sn": {"Vzz_1e21_V_per_m2": -3.93, "asymmetry": 0.0}, "Si": {"Vzz_1e21_V_per_m2": -2.39, "asymmetry": 0.0}}}, "structure": {"cell": {"a": 4.527, "c": 9.941}, "sites": [["Ba", "2g", 0, 0, 0.2391], ["Zn", "1c", "1/3", "2/3", 0], ["Zn", "1f", "2/3", "1/3", 0.5], ["Sn", "1d", "1/3", "2/3", 0.5], ["Si", "1e", "2/3", "1/3", 0]], "relaxed_in": "r²SCAN", "starting_structure": "a calculated one from the Open Quantum Materials Database"}, "ground_state": {"method": "r²SCAN", "program": "dft", "energy_above_hull_meV_per_atom": 23, "magnetic_order": "none"}, "notes_on_the_results": {"notes": ["At Ba, Sn and Si, a coarser mesh of k-points may change the gradient by up to a quarter, or by 0.04 × 10²¹ V/m² where it is small."]}, "run_times": {"this_property": ["r²SCAN single point with electric field gradients (6 atoms, 2,916 k-points): 13 s on 16 vCPUs (AMD EPYC).", "r²SCAN single point with electric field gradients (6 atoms, 1,372 k-points): 22 s on 4 vCPUs (AMD EPYC).", "Together these used 4.9 vCPU-minutes."]}}